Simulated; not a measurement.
{"formula": "CaPtSb", "space_group": "Pnma", "property": "optical response and colour of a metal", "method": {"name": "r²SCAN", "program": "dft", "known_error": "In our tests on 21 metals, its reflectance near 633 nm missed the measured one by 4 percentage points in the median, but by 19 to 28 in copper, TiN and AuAl₂, and in an earlier test by 38 in VN."}, "notes": ["The spectrum is that of independent particles, without local fields or spin–orbit coupling. The free electrons' damping isn't calculated, but taken as 0.1 eV. The transitions between bands are smeared by 0.1 eV, and their lifetimes, which would smooth peaks and dips, are left out.", "A reflectance is a flat surface's at normal incidence, and the colour is that of its mirror reflection in daylight. They and ε are means over polarisations. The film is free-standing and has that mean ε, and the sunlight is AM1.5G. The sphere is far smaller than the wavelength, and a value for a range is a mean over photon energy. The dip is the lowest clear local minimum from 390 to 750 nm, and its place is only rough.", "The lowest plasmon is taken as the first energy at which ε₁ rises through zero with an ε₂ under 2, or under 5 if that zero is sharp. The strongest peak of energy loss can lie far higher. Over 8 eV ε₁ often grazes zero, so the plasmon can be many eV wide, and another zero could have counted. Its energy hasn't been tested against measurement."], "caution": "The crystal's structure or ground state is in some doubt; see the notes after the results.", "values": {"unscreened_plasma_energy_of_free_electrons_eV": 3.89, "least_unscreened_plasma_energy_over_polarisations_eV": 3.22, "polarisation_of_plasmon_and_onset": "along b", "lowest_plasmon_eV": 13.74, "interband_onset_eV": null, "reflectance_percent": {"450 nm": 39, "550 nm": 36, "633 nm": 35, "650 nm": 37}, "permittivity_at_633_nm": {"ε1": 5.6, "ε2": 8.3}, "dip_in_reflectance": {"wavelength_nm": 600, "reflectance_percent": 34}, "interband_ε2": {"0.5 eV": 21, "0.75 eV": 26, "1 eV": 20, "1.25 eV": 16, "1.5 eV": 8.7, "2 eV": 8.3, "3 eV": 11, "5 eV": 6.6}, "colour_CIELAB": {"L*": 67, "a*": -1, "b*": -3, "C*": 4}, "sunlight_absorbed_by_an_opaque_piece_percent": 53, "daylight_through_a_10_nm_film_percent": 38, "width_of_hyperbolic_range_eV": 0.0, "absorption_of_a_small_sphere_in_water_um2_per_um3": {"400 to 700 nm": 15, "700 to 1350 nm": 9.5}, "mean_interband_ε2_from_800_to_2500_nm": 18}, "structure": {"cell": {"a": 7.367, "b": 4.6, "c": 7.903}, "sites": [["Ca", "4c", 0.0075, 0.25, 0.1982], ["Pt", "4c", 0.3037, 0.25, 0.9153], ["Sb", "4c", 0.1872, 0.25, 0.5908]], "relaxed_in": "r²SCAN", "starting_structure": "a calculated one from the Materials Project"}, "ground_state": {"method": "r²SCAN", "program": "dft", "energy_above_hull_meV_per_atom": 0, "magnetic_order": "none"}, "notes_on_the_results": {"notes": ["The free electrons' plasma energy is 3.89 eV (3.2 along a, 4.7 along b and 3.6 along c). The plasmon is given for light polarised along b, where the crystal conducts best. That polarisation's ε₁ first rises through zero at 1.96 eV, but with an ε₂ of 6.5 that is too damped to count as a plasmon. The lowest zero that is sharp, or has little loss, is the plasmon at 13.74 eV.", "Up to 8 eV, the mean ε₂ of the transitions between bands has local peaks of 27 at 0.8 eV and 13 at 3.3 eV. For light polarised along b, the ε₂ of the transitions between bands is already over 1 at 0.3 eV, the lowest energy that is looked at, so no onset is given. A clear window, in which it stays under 1 just above the plasmon, is looked for only where the plasmon lies under 5 eV.", "At 633 nm, by axis, ε is 14 + 12i along a, −0.04 + 6.5i along b and 2.5 + 6.7i along c. Depending on the polarisation, it reflects 41% along a, 35% along b and 30% along c, a contrast of 11 points.", "Between 0.5 and 5 eV, a small sphere of it in water absorbs with its most prominent peak at 1.83 eV, where its cross-section for each volume is 17 μm² per μm³ and ε is −1.5 + 7.7i for the polarisation that absorbs most. By 5 eV that cross-section has risen further, to 63. The sphere's plasmon needs ε₁ near −3.5 and a small ε₂.", "From 3.47 eV to 5.33 eV, ε₁ is negative for one polarisation and positive for another, and that is the widest of several such stretches. But to count as hyperbolic it has to be larger in size than ε₂ in both, and no such range is 0.05 eV wide. Within that stretch it comes nearest at 3.88 eV, where ε is −0.25 + 7.5i along a, 3.7 + 9.5i along b and −2.1 + 9.5i along c.", "The remaining notes are on the crystal's structure and ground state.", "Learned potentials relaxed some other structures of this formula and put them higher, and DFT didn't calculate them, so one may still be lower."]}, "run_times": {"this_property": ["r²SCAN single point with independent-particle optics (12 atoms, 224 k-points, 116 empty bands): 51 min on 4 vCPUs (AMD EPYC)."]}}